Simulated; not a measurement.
{"formula": "AgIn6Sn2", "space_group": "C2/m", "property": "relaxed structure and formation energy", "method": {"name": "r²SCAN", "program": "dft", "known_error": "On alloys and other crystals with few anions or none in our tests, it missed measured formation enthalpies by 0.05 eV per atom and volumes by 1.5% on average. Its competing phases and elements may have used any of our builds. Put on one zero, their energies agreed within 0.13 meV per atom in nine of ten, but about one magnetic run in fifty ended in another state."}, "notes": ["A learned potential took the relaxation's first steps, and DFT finished it. No distortion of lower symmetry was looked for, except any that an order of spins or orbitals brings, so the crystal may be unstable against one.", "The values with spin–orbit coupling rest on a further run, with no atom moved. All the others leave it out.", "The hull is built from a list of measured and predicted phases of these elements, in the same method. Most of those were relaxed by a learned potential and then loosely by DFT, which in a few left the potential's cell as it was.", "In our tests the cohesive energies of 22 transition metals missed by 0.4 eV per atom on average, and a compound carries its elements' errors in proportion.", "The states at the Fermi level are averaged over about 0.1 eV.", "A label such as In1 counts that element's sites, in the structure's order.", "The formation energy is relative to fcc Ag, tetragonal In and grey Sn.", "Our list of phases has no other structure of this formula, so none was compared.", "r²SCAN puts grey tin, the reference for Sn, about 0.1 eV per atom too far below white tin, the metal (against the real difference in Mehl et al., arXiv:2010.07168). So a metal's formation energy can be about 0.1 eV too high for each Sn atom, as our fit to measured intermetallics also finds, with a wide scatter. That changes its energy above the hull only where elemental Sn is a competing phase."], "values": {"formation_energy_eV_per_atom": 0.072, "energy_above_hull_meV_per_atom": 94, "cohesive_energy_eV_per_atom": 2.57, "band_gap_eV": 0.0, "states_at_fermi_level_per_eV_per_atom": 0.43, "unenhanced_sommerfeld_coefficient_mJ_per_K2_per_mol_of_atoms": 1.0, "density_g_per_cm3": 7.15, "volume_Å3_per_atom": 26.69, "magnetic_order": "none", "formation_energy_with_spin_orbit_eV_per_atom": 0.073, "band_gap_with_spin_orbit_eV": 0.0, "states_at_fermi_level_with_spin_orbit_per_eV_per_atom": 0.43, "dimensions_of_bonding": 3, "is_polar": false, "nearest_neighbours_Å": {"Ag–In": 2.81, "Ag–Sn": 2.99, "In–Sn": 3.11}, "neighbours": {"Ag": "6 In (4 at 2.81 and 2 at 3.24 Å) and 2 Sn at 2.99 Å", "In1": "3 Sn (1 at 3.11 and 2 at 3.43 Å), 1 Ag at 3.24 Å and 6 In (2 at 3.32, 2 at 3.40 and 2 at 3.55 Å)", "In2": "1 Ag at 2.81 Å, 5 In at 3.04 to 3.55 Å and 3 Sn (1 at 3.18, 1 at 3.19 and 1 at 3.33 Å)", "Sn": "1 Ag at 2.99 Å and 9 In at 3.11 to 3.43 Å"}, "lowest_mixture_of_other_formulas": [{"formula": "In", "share_of_atoms": 0.444}, {"formula": "AgIn2", "space_group": "Fm-3m", "share_of_atoms": 0.333, "formation_energy_eV_per_atom": -0.066, "structure_is_by_analogy": true}, {"formula": "Sn", "share_of_atoms": 0.222}], "energy_above_that_mixture_meV_per_atom": 94}, "structure": {"cell": {"a": 11.099, "b": 6.741, "c": 6.582, "beta": 102.67}, "sites": [["Ag", "2a", 0, 0, 0], ["In", "4i", 0.2953, 0, 0.1911], ["In", "8j", 0.0758, 0.2748, 0.3231], ["Sn", "4i", 0.1772, 0, 0.7169]], "relaxed_in": "r²SCAN", "before_relaxation": {"source": "a calculated one from the Alexandria database", "space_group": "C2/m", "cell": {"a": 10.844, "b": 6.994, "c": 6.587, "beta": 99.53}, "sites": [["Ag", "2a", 0, 0, 0], ["In", "4i", 0.3112, 0, 0.1766], ["In", "8j", 0.0832, 0.2722, 0.3186], ["Sn", "4i", 0.1712, 0, 0.705]]}}, "notes_on_the_results": {"notes": ["The AgIn₂ in the mixture lies 19 meV per atom below a measured form, which is in space group I4/mcm (COD 1509415).", "No lower state came from starting with parallel or opposed spins."]}, "run_times": {"relaxation_and_ground_state": ["The learned potential PET-MAD, first guess at the structure, which DFT may not use (9 atoms): 12 s on 4 vCPUs (AMD EPYC).", "r²SCAN single point, 3 runs (9 atoms): from 12 s (144 k-points, light settings) to 14 s (48 k-points, spin-polarised) on 4 vCPUs (Intel Xeon), summing to 39 s.", "r²SCAN single point, 8 runs: from 7 s (9 atoms, 144 k-points, spin-polarised, light settings) to 17 s (18 atoms, 72 k-points, spin-polarised, light settings) on 16 vCPUs (AMD EPYC), summing to 98 s.", "r²SCAN relaxation (9 atoms, 180 k-points, 8 steps): 20 s on 16 vCPUs (AMD EPYC).", "r²SCAN single point with band energies (9 atoms, 180 k-points, bands at 253 k-points): 10 s on 16 vCPUs (AMD EPYC).", "r²SCAN single point with density of states (9 atoms, 72 k-points, 576-point k-mesh for the density of states): 11 s on 16 vCPUs (AMD EPYC).", "r²SCAN+SOC single point with density of states (9 atoms, 72 k-points, 576-point k-mesh for the density of states): 27 s on 16 vCPUs (AMD EPYC).", "Together these used 48 vCPU-minutes."]}}